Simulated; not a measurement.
{"formula": "RbTlPuSe3", "space_group": "P2_1/m", "property": "refractive index and optical absorption", "method": {"name": "r²SCAN+rVV10 by independent particles, moved to HSE06's gap, without excitons, local fields, phonons or spin–orbit coupling", "program": "dft", "known_error": "We have no test on magnets, and in our tests on 54 other crystals with direct gaps over 1.2 eV, it missed the refractive index measured below the gap by 3% on average."}, "notes": ["Spin–orbit coupling, which is left out, splits a partly filled f shell, and may change the gap and this spectrum markedly.", "The onsets share the error of HSE06's gap. We have no test on such magnets, and in our tests on four magnetic dioxides of actinides HSE06 missed the measured gap by 0.3 eV on average.", "The remaining notes are on the crystal's structure and ground state.", "A partly filled 5f shell has several states in r²SCAN, and a calculation can end in one that is up to 0.1 eV per atom above the lowest, with another gap and another ranking of the magnetic orders.", "r²SCAN puts the filled 5f levels of plutonium too high and the empty ones too low, so the real gap may be much wider than r²SCAN's.", "r²SCAN+rVV10 can choose the wrong magnetic order, or give one to a crystal that really has none."], "caution": "The crystal's structure or ground state is in some doubt; see the notes after the results.", "structure": {"cell": {"a": 8.485, "b": 4.304, "c": 10.441, "beta": 95.08}, "sites": [["Rb", "2e", 0.0901, 0.25, 0.1802], ["Tl", "2e", 0.7542, 0.25, 0.5052], ["Pu", "2e", 0.4125, 0.25, 0.8315], ["Se", "2e", 0.1392, 0.25, 0.6763], ["Se", "2e", 0.4708, 0.25, 0.3072], ["Se", "2e", 0.6968, 0.25, 0.0105]], "relaxed_in": "r²SCAN+rVV10", "starting_structure": "a calculated one from the Alexandria database"}, "values": {"refractive_index_at_long_wavelengths": 2.97, "electronic_permittivity": 8.84, "refractive_index_at_589_nm": 2.41, "refractive_index_at_589_nm_by_polarisation": {"along b": 2.46, "perpendicular to the ab plane": 2.34, "along a": 2.49}, "birefringence_at_long_wavelengths": 0.65, "birefringence_at_589_nm": 0.156, "abbe_number": null, "onset_of_direct_absorption_at_1_per_μm_eV": 0.92, "onset_above_band_gap_eV": 0.1, "onset_of_direct_absorption_at_10_per_μm_eV": 1.32, "direct_absorption_at_589_nm_per_μm": 20, "efficiency_of_an_ideal_solar_cell_0.5_μm_thick_by_direct_absorption_percent": 25.3}, "ground_state": {"method": "r²SCAN+rVV10", "program": "dft", "energy_above_hull_meV_per_atom": 31, "magnetic_order": "antiferromagnetic"}, "notes_on_the_results": {"notes": ["Every transition is moved up by 0.42 eV, which makes the least direct gap 0.91 eV, as in HSE06. The band gap in HSE06 is 0.81 eV, and without phonons nothing is absorbed between the two.", "The transition across r²SCAN+rVV10's least direct gap is forbidden or nearly so: its Kane energy 2|p|²/m is under 0.01 eV. The first transition at that point whose mean Kane energy is 1 eV or more lies 2.16 eV higher.", "The polarisations' onsets lie close together: their spread, from where one reaches 1 per μm to where all do, is 0.03 eV.", "Up to 8 eV, the mean ε₂, smoothed by 0.1 eV, has peaks of 5.9 at 1.5 eV and 9.6 at 5.5 eV.", "Light of 589 nm lies above the direct gap, so the index there is the real part of a complex one, which we haven't tested and which can change fast with the wavelength. The mean index doesn't rise from 656 nm to 486, where it is 2.66 and 2.27, so it has no Abbe number.", "Sunlight (AM1.5G) offers 53.5 mA/cm² above the band gap of 0.81 eV, of which a film 500 nm thick on a mirror, with no reflection at its front, absorbs 51.8 by direct transitions. With only the radiative loss of a perfect absorber with that gap, a film's efficiency would be 25.3%.", "In a magnet one shift for all transitions is crude, and those within an ion's own shell, which colour many such crystals, are missing. Local fields would lower the index and the absorption most for light polarised perpendicular to its layers. In our tests on four layered semiconductors, that index less the one within the layers was 0.2 to 0.6 too high, so a large birefringence may be half the real one, and a small one many times too small or of the wrong sign. With Tl and Pu, spin–orbit coupling could lower the edge by anything from almost nothing to about 1.2 eV, and no value from this spectrum is corrected for that. If p, d or f levels of Tl and Pu form a band edge, spin–orbit coupling mixes them, which can brighten a weak or forbidden transition, though not one that parity forbids. r²SCAN+rVV10 misplaces the f levels of Pu, so the transitions from or to them are unreliable.", "The remaining notes are on the crystal's structure and ground state.", "The ground state's moments on plutonium are the spins alone, without the orbital moments that spin–orbit coupling brings. The real moments on plutonium, and their order, may be quite different, or they may vanish.", "The ground state's band edges weren't searched for again with spin–orbit coupling, so its gap with that may be too wide."]}, "run_times": {"this_property": ["HSE06 single point with band energies, 2 runs (24 atoms, 15 k-points, bands at 12 k-points, spin-polarised): 34 to 38 min each on 32 vCPUs (Intel Xeon).", "PBEsol+U single point, 2 runs (24 atoms, 4 k-points, spin-polarised): 44 to 69 s each on 4 vCPUs (Intel Xeon).", "PBEsol+U search for the lowest filling of the orbitals (24 atoms, 4 k-points, spin-polarised, light settings): 2.9 min on 4 vCPUs (Intel Xeon).", "r²SCAN+rVV10 single point with independent-particle optics, 2 runs (24 atoms, 60 k-points, spin-polarised): 5.0 min (1 k-point for the optics, 80 empty bands) and 2.9 h (180 empty bands, k·p interpolation between the k-points) on 16 vCPUs (Intel Xeon).", "Together these used 87 vCPU-hours."]}}